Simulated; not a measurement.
{"formula": "CaIn2Te4", "space_group": "Cccm", "property": "dielectric response", "method": {"name": "r²SCAN perturbation theory for the field, and r²SCAN+rVV10 finite displacements for the vibrations, at 0 K", "program": "dft", "known_error": "In our tests against measurements, in r²SCAN, electronic permittivities of main-group and closed-shell compounds were typically 4% too high (65 crystals), and static ones under 20 were 4% off (85, mostly measured at room temperature)."}, "notes": ["In our tests on crystals that have gaps under 1.5 eV and no Pb or Bi, the electronic permittivity was up to 40% off.", "The indices and the reflectance, at normal incidence, hold well below the gap and above the vibrations, and the polarisability is by Clausius and Mossotti's relation. A single permittivity is a mean over directions, and the single index and the reflectance follow from the mean electronic permittivity. The principal indices are listed lowest first, and the birefringence is their spread.", "Tensors have x along a and y in the plane of a and b, and a Born tensor is that of the atom at its site's listed position, with a row for each direction of the field. An element's sites are numbered in the structure's order.", "The listed frequencies are harmonic, at Γ and transverse, with each degenerate set given once. Stability away from Γ wasn't calculated.", "The values leave out spin–orbit coupling.", "The remaining notes are on the crystal's structure and ground state.", "Without spin–orbit coupling, a narrow gap in r²SCAN+rVV10 of a compound of Sb, Te, Hg or Tl can be too wide as well as too narrow."], "caution": "Some of these results are doubtful; see the notes after them.", "values": {"static_permittivity": 16.3, "electronic_permittivity": 9.0, "ionic_permittivity": 7.29, "refractive_index": 3.0, "principal_refractive_indices": [2.784, 2.84, 3.346], "birefringence": 0.562, "reflectance_below_the_gap": 0.25, "electronic_polarisability_Å3_per_formula_unit": 41.2, "static_permittivity_tensor": [[19.2, 0, 0], [0, 16.8, 0], [0, 0, 12.9]], "electronic_permittivity_tensor": [[11.2, 0, 0], [0, 8.07, 0], [0, 0, 7.75]], "born_charges_e": [{"site": "Ca", "mean": 2.81, "tensor": [[2.15, 0, 0], [0, 3.11, 0], [0, 0, 3.18]]}, {"site": "In", "mean": 3.0, "tensor": [[3.84, -0.42, 0], [0.05, 2.66, 0], [0, 0, 2.49]]}, {"site": "Te1", "mean": -2.19, "tensor": [[-2.5, -0.26, 0], [-0.38, -1.87, 0], [0, 0, -2.21]]}, {"site": "Te2", "mean": -2.21, "tensor": [[-2.41, 0.18, 0], [0.2, -2.35, 0], [0, 0, -1.87]]}], "infrared_active_frequencies_cm-1": [27, 39, 66, 69, 69, 94, 96, 108, 116, 134, 139, 140, 169, 172, 173], "permittivity_that_each_adds": [0.48, 0.0, 0.11, 0.01, 0.01, 0.62, 2.15, 0.0, 0.34, 1.36, 1.02, 0.15, 0.34, 0.44, 0.26], "other_optical_frequencies_cm-1": [40, 41, 53, 55, 56, 57, 60, 67, 69, 80, 87, 94, 94, 102, 131, 133, 134, 141, 144, 146, 159, 181, 200, 200], "highest_polar_longitudinal_frequency_cm-1": 190}, "structure": {"cell": {"a": 7.168, "b": 11.482, "c": 11.538}, "sites": [["Ca", "4a", 0, 0, 0.25], ["In", "8l", 0.0032, 0.2699, 0], ["Te", "8k", 0.25, 0.25, 0.1885], ["Te", "8l", 0.2207, 0.9365, 0]], "relaxed_in": "r²SCAN+rVV10", "starting_structure": "a calculated one from the Alexandria database"}, "ground_state": {"method": "r²SCAN+rVV10", "program": "dft", "energy_above_hull_meV_per_atom": 33, "magnetic_order": "none"}, "notes_on_the_results": {"notes": ["The least direct gap is only 1.43 eV in r²SCAN+rVV10, whose gaps are usually too narrow, so the electronic permittivity and the figures that grow with it may be too large. In our tests r²SCAN's ε∞ was 7% above measurement in GaAs, but 29% in Cu₂O, whose band edge has d states.", "Of the 7.29 that the ions add to the mean permittivity, 2.15 comes from the vibration at 96 cm⁻¹ (kinetic energy 65% Ca and 32% Te), 1.36 from that at 134 cm⁻¹ (83% Ca and 17% Te) and 1.02 from that at 139 cm⁻¹ (56% In and 42% Te). The lowest vibration that adds 0.1 or more is at 27 cm⁻¹ (65% Te and 34% In), and adds 0.48. The polar vibrations' mean frequency, weighted by what each adds and taken over inverse squares, is 78 cm⁻¹.", "The lowest optical vibration's kinetic energy is 65% Te and 34% In, and the highest one's 57% In and 43% Te.", "The structure's symmetry forbids piezoelectricity.", "The remaining notes are on the crystal's structure and ground state.", "Learned potentials relaxed some other structures of this formula and put them higher, and DFT didn't calculate them, so one may still be lower."]}, "run_times": {"this_property": ["r²SCAN+rVV10 finite-difference Γ-point phonons with their ground state (14 atoms, 48 k-points): 1.8 min on 16 vCPUs (AMD EPYC).", "r²SCAN DFPT permittivity and Born charges with their ground state (14 atoms, 48 k-points, further k-points of its own for the field's response): 88 s on 16 vCPUs (AMD EPYC).", "Together these used 53 vCPU-minutes."]}}